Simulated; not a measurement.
{"formula": "Ta2VF12", "space_group": "P-1", "property": "refractive index and optical absorption", "method": {"name": "r²SCAN+U+rVV10 by independent particles, moved to HSE06's gap, without excitons, local fields, phonons or spin–orbit coupling", "program": "dft", "known_error": "We have no test on magnets, and in our tests on 54 other crystals with direct gaps over 1.2 eV, it missed the refractive index measured below the gap by 3% on average."}, "notes": ["In a magnet one shift for all transitions is crude, and those within an ion's own shell, which colour many such crystals, are missing. Local fields would lower the index and the absorption most for light polarised perpendicular to its layers. In our tests on four layered semiconductors, that index less the one within the layers was 0.2 to 0.6 too high, so a large birefringence may be half the real one, and a small one many times too small or of the wrong sign.", "Spin–orbit coupling, which is left out, narrows the band gap by an estimated 0.10 eV, and may move the onsets by as much.", "The onsets share the error of HSE06's gap. In our tests on 44 magnetic insulators of 3d metals, HSE06 missed the measured gap, mostly an edge of absorption, by 0.7 eV on average, and was usually too wide.", "Coordinates of k are in the reciprocal axes of the conventional cell.", "The remaining notes are on the crystal's structure and ground state.", "In our tests on five chlorides and bromides, the gap in r²SCAN with a U was up to 1.5 eV too narrow. We have tested no fluoride, whose gap may be several eV too narrow.", "With spin–orbit coupling a gap in r²SCAN+U+rVV10 is usually too narrow, so it needn't be nearer the real one than the gap without.", "r²SCAN+U+rVV10 can choose the wrong magnetic order, or give one to a crystal that really has none."], "caution": "The crystal's structure or ground state is in some doubt; see the notes after the results.", "structure": {"cell": {"a": 4.986, "b": 5.422, "c": 8.702, "alpha": 74.42, "beta": 90.01, "gamma": 63.45}, "sites": [["Ta", "2i", 0.2603, 0.517, 0.7269], ["V", "1a", 0, 0, 0], ["F", "2i", 0.0293, 0.2628, 0.4528], ["F", "2i", 0.0066, 0.7367, 0.8653], ["F", "2i", 0.0675, 0.2681, 0.8019], ["F", "2i", 0.4597, 0.7391, 0.0691], ["F", "2i", 0.4499, 0.7475, 0.7087], ["F", "2i", 0.5358, 0.2652, 0.6283]], "relaxed_in": "r²SCAN+U+rVV10 (U = 1 eV on V)", "starting_structure": "a guess, made by putting other elements into another crystal's structure, and relaxing or resizing it with learned potentials"}, "values": {"refractive_index_at_long_wavelengths": 1.61, "electronic_permittivity": 2.59, "refractive_index_at_589_nm": 1.65, "refractive_index_at_589_nm_by_polarisation": {"at 40° from a": 1.63, "at 29° from c": 1.66, "at 23° from b": 1.67}, "birefringence_at_long_wavelengths": 0.022, "birefringence_at_589_nm": 0.041, "abbe_number": 12, "onset_of_direct_absorption_at_1_per_μm_eV": 3.1, "onset_above_band_gap_eV": 0.04, "onset_of_direct_absorption_at_10_per_μm_eV": 3.18, "direct_absorption_at_589_nm_per_μm": 0, "efficiency_of_an_ideal_solar_cell_0.5_μm_thick_by_direct_absorption_percent": 2.7}, "ground_state": {"method": "r²SCAN+U+rVV10", "program": "dft", "energy_above_hull_meV_per_atom": 0, "magnetic_order": "ferromagnetic", "kind_of_order_is_decided_in_this_method": false}, "notes_on_the_results": {"notes": ["Every transition is moved up by 1.01 eV, which makes the least direct gap 3.09 eV, as in HSE06. The band gap in HSE06 is 3.05 eV, and without a phonon or the flip of a spin nothing is absorbed between the two.", "The transition across r²SCAN+U+rVV10's least direct gap, at the zone-boundary point k = (0, 0.5, 0), is forbidden or nearly so: its Kane energy 2|p|²/m is under 0.01 eV. No transition at that point up to 3.0 eV higher has a mean Kane energy of 1 eV. But absorption is strong just above that gap, so the transition across the least direct gap doesn't describe the edge.", "The polarisations' onsets lie close together: their spread, from where one reaches 1 per μm to where all do, is 0.04 eV.", "Up to 10 eV, the mean ε₂, smoothed, has peaks of 2.4 at 3.3 eV and 6.5 at 8.9 eV.", "Sunlight (AM1.5G) offers 1.6 mA/cm² above the band gap of 3.05 eV, of which a film 500 nm thick on a mirror, with no reflection at its front, absorbs 1.1. With only the radiative loss of a perfect absorber with that gap, a film's efficiency would be 2.7%.", "The remaining notes are on the crystal's structure and ground state.", "The crystal's relaxation moved far from the starting structure.", "The magnetic order is undecided, since the lowest states are too close to rank with confidence.", "The gap depends on the order: in r²SCAN+U+rVV10 and on the same k-points, another state, with opposed spins and no net moment, has a gap that is 0.06 eV wider."]}, "run_times": {"this_property": ["HSE06 single point with band energies (15 atoms, 40 k-points, bands at 9 k-points, spin-polarised): 56 s on 16 vCPUs (AMD EPYC).", "r²SCAN+U+rVV10 single point with independent-particle optics, 2 runs (15 atoms, 240 k-points, spin-polarised): 62 s (1 k-point for the optics, 37 empty bands) and 22 min (60 empty bands) on 16 vCPUs (AMD EPYC).", "Together these used 6.3 vCPU-hours."]}}